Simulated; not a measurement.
{"formula": "GeSb2Te4", "space_group": "R3m", "property": "point defect", "of": {"defect": "Te vacancy", "site": ["Te", "3a", 0, 0, 0.1081]}, "method": {"name": "HSE06 supercell at one k-point, with the atoms held where r²SCAN+rVV10 left them after a search in PBEsol, and corrected for its size", "program": "VASP 6.6.1, with our DFT code for the band gap and the permittivities, and pydefect 0.10.1 for the correction", "known_error": "Seven anion vacancies' levels were 0.5 eV from measured ones on average."}, "notes": ["The remaining notes are on the crystal's structure and ground state.", "Without spin–orbit coupling, a narrow gap in r²SCAN+rVV10 of a compound of Sb, Te, Hg or Tl can be too wide as well as too narrow.", "With spin–orbit coupling a gap in r²SCAN+rVV10 is usually too narrow, so it needn't be nearer the real one than the gap without."], "caution": "Some of these results are doubtful; see the notes after them.", "values": {"host_band_gap_eV": 0.4}, "structure": {"cell": {"a": 4.223, "c": 42.779}, "sites": [["Ge", "3a", 0, 0, 0], ["Sb", "3a", 0, 0, 0.2422], ["Sb", "3a", 0, 0, 0.4816], ["Te", "3a", 0, 0, 0.1081], ["Te", "3a", 0, 0, 0.3663], ["Te", "3a", 0, 0, 0.6164], ["Te", "3a", 0, 0, 0.8624]], "relaxed_in": "r²SCAN+rVV10", "starting_structure": "a calculated one from the Materials Project"}, "ground_state": {"method": "r²SCAN+rVV10", "program": "our DFT code", "energy_above_hull_meV_per_atom": 17, "magnetic_order": "none"}, "notes_on_the_results": {"notes": ["Charges from +2 to 0 were calculated, in a supercell of 49 atoms whose images lie 11.2 Å apart. There, at one mean-value k-point, away from Γ, VASP relaxed nine defect structures with PBEsol, and then, with r²SCAN+rVV10, the best at each charge that the defect held. A relaxation stops, often at its first step in the second functional, once it is predicted to gain under 4 meV more in the first or 8 meV in the second, and that gain is counted. One that runs out of steps may have up to 50 meV left. The size correction (after Kumagai and Oba) uses a static permittivity of 23 to 141 by axis, from our DFT code's perturbation theory with r²SCAN. That functional gives this crystal a direct gap of only 0.33 eV, so the permittivity is a rough one, from a coarse k-mesh that avoids the points of high symmetry. Of three sites it is on the one that is lowest at a charge of +2, by 0.16 and 0.25 eV in PBEsol. Its other charges were started only there, and on another site its levels may differ. Of the four sites that Te has, only three were calculated.", "VASP then ran HSE06 on two of the defect's structures and on the perfect cell, with the atoms held. Those are the states that were stable in r²SCAN or might become so, and the hybrid hasn't tested any other charge. The valence-band top is the perfect cell's highest level, moved by r²SCAN's step from its k-point to the true top, and the gap of 0.4 eV is HSE06's by our DFT code. Spin–orbit coupling is left out, and may narrow that gap by up to a few tenths of an eV.", "As the Fermi level rises through the gap, the defect's charge seems to go from +2 to 0. (+2/0) isn't settled: at a charge of +1, not every starting structure settled in the search for a distortion that traps its electron. Whatever that state's energy, the charges +2 and 0 cross 0.12 eV above the valence-band top and 0.28 eV below the conduction-band bottom. The charge of 0 may not be stable at all, since the state at a charge of +1 may lie lower. No negative state was found to be stable in the gap.", "Counting from the valence-band top, the study from r²SCAN+rVV10's energies, in the same gap, has no level in the gap.", "At a charge of +2, its 3 nearest Sb (at first 2.98 Å away) move about 0.1 Å outwards. At a charge of 0, its 3 nearest Sb (at first 2.98 Å away) move by up to 0.1 Å outwards and 0.3 Å inwards.", "No run was made at a negative charge, since the search stops where PBEsol shows no level of the defect's own for more electrons, so such a state isn't ruled out. Not every starting structure settled in the search for a distortion that traps an electron at a charge of +2, so a lower state at a charge of +1 may have been missed.", "The study in r²SCAN has these doubts, which the hybrid hasn't tested. A separate search, for the crystal's doping limits, found this defect lower, with a formation energy at the valence-band top of 0.33 eV at a charge of −2 and −0.05 eV at −3, though perhaps on another site. So a stable charge or a level may be missing or wrong here.", "The remaining notes are on the crystal's structure and ground state.", "The crystal's relaxation moved far from the starting structure.", "Another structure of this formula, one from Alexandria in space group R-3m, lies 9 meV per atom below the crystal."]}, "run_times": {"this_property": ["Our DFT code, r²SCAN single point, 2 runs (7 atoms): 5 s (49 k-points) and 11 s (196 k-points) on 4 vCPUs (AMD EPYC).", "Our DFT code, r²SCAN single point with band energies, 7 runs (7 atoms): from 9 s (100 k-points, bands at 4 k-points) to 18 s (121 k-points, bands at 88 k-points) on 4 vCPUs (AMD EPYC), summing to 84 s.", "Our DFT code, HSE06 single point with band energies, 2 runs (7 atoms, 100 k-points): 30 min (bands at 3 k-points) and 34 min (bands at 5 k-points) on 16 vCPUs (AMD EPYC).", "Our DFT code, r²SCAN DFPT permittivity and Born charges with their ground state (7 atoms, 49 k-points): 7.0 min on 4 vCPUs (AMD EPYC).", "Our DFT code, r²SCAN DFPT Γ-point phonons with their ground state (7 atoms, 49 k-points): 7.3 min on 16 vCPUs (AMD EPYC).", "pydefect, finite-size charge corrections, 8 runs: 2 to 3 s each on 4 vCPUs, summing to 17 s.", "Its runs, timed or not, include those on the perfect crystal, and the semilocal search for the defect's structures."]}}